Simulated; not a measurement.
{"formula": "K2LiAlH6", "space_group": "R-3m", "property": "surface energy and band edges", "of": {"face": "(0 1 -1 5)", "terminations": ["LiH2, with Al at 0.13 Å beneath it as cut", "2 H, with K at 0.74 Å beneath it as cut"]}, "method": {"name": "r²SCAN on a slab", "program": "dft"}, "notes": ["The cut breaks 26.7 K–H (2.79 to 2.88 Å), 5.9 Li–H (2.01 to 2.02 Å) and 1.5 Al–H (1.77 Å) bonds per nm², for the two new faces together.", "The slab's two sides differ, so its energy and stress are their means, and any pair of numbers is in the order of the terminations.", "The slab is bare and stoichiometric. A learned potential (PET-OMat) chose its cut.", "The remaining notes are on the crystal's structure and ground state.", "The gap in r²SCAN is typically 20 to 30% too narrow, by our tests."], "caution": "Some of these results are doubtful; see the notes after them.", "values": {"mean_surface_energy_J_per_m2": null, "ionisation_energy_eV": null, "electron_affinity_eV": null}, "structure": {"cell": {"a": 5.564, "c": 27.142}, "sites": [["K", "6c", 0, 0, 0.127], ["K", "6c", 0, 0, 0.2863], ["Li", "6c", 0, 0, 0.4075], ["Al", "3a", 0, 0, 0], ["Al", "3b", 0, 0, 0.5], ["H", "18h", 0.1445, 0.8555, 0.4608], ["H", "18h", 0.1512, 0.8488, 0.0372]], "relaxed_in": "r²SCAN", "starting_structure": "a calculated one from the Materials Project", "slab": {"atoms": 100, "thickness_A": 18.0, "surface_cell": {"a": 5.56, "b": 12.41, "gamma": 77.0}}}, "ground_state": {"method": "r²SCAN", "program": "dft", "energy_above_hull_meV_per_atom": 0, "magnetic_order": "none"}, "notes_on_the_results": {"notes": ["As cut, the slab has an electric field inside, from a polar cut or from charge that passes between its sides, and it wasn't relaxed. Another termination of this face needn't have one. Such a field tilts a slab's levels, and makes its energy depend on its thickness. So its figures are unreliable, and none is given as a value."], "on_the_method": {"known_error": "None applies, since it gives no value."}}, "run_times": {"this_property": ["The learned potential PET-OMat, first guess at the structure, which DFT may not use (20 atoms): 13 s on 4 vCPUs (AMD EPYC).", "The learned potential PET-OMat, screening and relaxations of candidate slabs, 5 runs: from 2.4 min (at most 200 atoms, 1 face) to 8.2 min (at most 128 atoms, 13 faces) on 16 vCPUs, summing to 21 min.", "r²SCAN relaxation in a fixed cell, 2 runs (6 k-points, cell with vacuum): 10 s (60 atoms, 4 steps) and 27 s (80 atoms, 5 steps) on 16 vCPUs (AMD EPYC).", "r²SCAN single point (60 atoms, 12 k-points, cell with vacuum): 16 s on 16 vCPUs (AMD EPYC).", "r²SCAN single point, 2 runs: 12 s (20 atoms, 72 k-points) and 25 s (40 atoms, 36 k-points) on 4 vCPUs (Intel Xeon 6975P-C).", "r²SCAN single point (80 atoms, 12 k-points, cell with vacuum): 4 s on one H100 GPU.", "r²SCAN relaxation in a fixed cell, 2 runs (6 k-points, cell with vacuum): 19 s (100 atoms, 3 steps) and 39 s (120 atoms, 4 steps) on 16 vCPUs (AMD EPYC).", "r²SCAN single point, 15 runs: from 8 s (60 atoms, 6 k-points, cell with vacuum) to 2.7 min (100 atoms, 60 k-points, cell with vacuum) on 16 vCPUs (AMD EPYC), summing to 15 min.", "r²SCAN single point, 2 runs (20 atoms): 8 s (56 k-points) and 15 s (96 k-points) on 4 vCPUs (AMD EPYC).", "r²SCAN single point with band energies, 2 runs (12 k-points, bands at 18 k-points, cell with vacuum): 48 s (100 atoms) and 54 s (120 atoms) on 16 vCPUs (AMD EPYC).", "r²SCAN single point with band energies, 2 runs (20 atoms, bands at 1 k-point): 5 s (25 k-points) and 5 s (32 k-points) on 4 vCPUs (AMD EPYC).", "HSE06 single point with band energies (20 atoms, 25 k-points, bands at 1 k-point): 10 s on 16 vCPUs (AMD EPYC).", "HSE06 single point, 2 runs (6 k-points, cell with vacuum): 41 s (60 atoms) and 85 s (80 atoms) on 16 vCPUs (AMD EPYC).", "Together these used 11 vCPU-hours and 4 s of an H100.", "These runs were for 6 cuts of its faces together."]}}